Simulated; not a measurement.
{"formula": "Y2Ir5Zn5", "space_group": "Pmmm", "property": "Mössbauer parameters", "of": {"nucleus": "193Ir"}, "method": {"name": "r²SCAN", "program": "dft", "known_error": "These runs use's own PAW data, which differ from the ground state's."}, "notes": ["Spin–orbit coupling is left out, which can move the gradients at and beside Ir. In our tests it moved some heavy elements' by next to nothing, and Bi's in Bi₂Se₃ by over half."], "values": {"sites": {"Ir1": {"isomer_shift_mm_per_s": 0.44, "quadrupole_splitting_mm_per_s": -2.84, "Vzz_1e21_V_per_m2": -17.8, "asymmetry": 0.47, "Vzz_axis": "along c"}, "Ir2": {"isomer_shift_mm_per_s": 0.16, "quadrupole_splitting_mm_per_s": -4.16, "Vzz_1e21_V_per_m2": -26.5, "asymmetry": 0.31, "Vzz_axis": "at 54° to its shortest bond (to Zn)"}}, "mean_isomer_shift_mm_per_s": 0.22}, "structure": {"cell": {"a": 4.014, "b": 5.52, "c": 9.003}, "sites": [["Y", "1a", 0, 0, 0], ["Y", "1g", 0, 0.5, 0.5], ["Ir", "1d", 0.5, 0, 0.5], ["Ir", "4v", 0.5, 0.2542, 0.2484], ["Zn", "1f", 0.5, 0.5, 0], ["Zn", "2q", 0, 0, 0.329], ["Zn", "2r", 0, 0.5, 0.1695]], "relaxed_in": "r²SCAN", "starting_structure": "a calculated one from the Alexandria database"}, "ground_state": {"method": "r²SCAN", "program": "dft", "energy_above_hull_meV_per_atom": 76, "magnetic_order": "none"}, "notes_on_the_results": {"notes": ["The parameters are for atoms at rest. Velocities are for the γ ray of 73 keV. The splitting has the sign of eQVzz, for the ground level's tabulated quadrupole moment Q of +751 mb (Stone, IAEA, INDC(NDS)-0833, 2021). A site's number counts its element's sites in the structure's order.", "By Löwdin's projections in the DFT code, Ir1's d orbitals hold 8.21 electrons, and dxy + dx²−y² − (dxz + dyz)/2 − dz² is +0.34, with z along the axis of Vzz; Ir2's d orbitals hold 8.32 electrons, and dxy + dx²−y² − (dxz + dyz)/2 − dz² is +0.20, with z along the axis of Vzz. These counts move charge from anions to cations, so they compare only between sites with like neighbours, and to about 0.03 electron. A positive imbalance makes Vzz more positive, but uneven p orbitals, which aren't counted, often outweigh it.", "The isomer shift is against Ir metal, from the density at the nucleus by a straight line that is fitted to the measured shifts of 7 sites. So few sites make the known error itself unsure, and five of them are complex ions, which we calculated in salts of our own choice."]}, "run_times": {"this_property": ["r²SCAN single point with electric field gradients (12 atoms, 880 k-points): 4.7 min on 4 vCPUs (Intel Xeon).", "r²SCAN single point with electric field gradients on a coarser k-mesh as a check (12 atoms, 432 k-points): 30 s on 4 vCPUs (Intel Xeon).", "r²SCAN single point (12 atoms, 432 k-points): 44 s on 4 vCPUs (AMD EPYC).", "Together these used 24 vCPU-minutes."]}}